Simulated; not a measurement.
{"material": "amorphous Y₀.₇Si₀.₃O₁.₄₁N₀.₁₆ on SiGe₃", "family": "amorphous insulators on silicon, germanium and other cubic channels", "design": {"channel": "SiGe3", "host": "Y", "guest": "Si", "share": 0.3, "nitrogen": 0.1}, "what": "one periodic stack of amorphous Y₀.₇Si₀.₃O₁.₄₁N₀.₁₆ and SiGe₃(001), with two interfaces", "formula": "Y35Ge64N9O85Si39", "method": "A stack is periodic, with two abrupt interfaces on SiGe₃(001), and has no native oxide, interlayer, hydrogen or fixed charge. The insulator has just enough extra anions to take the electrons of the faces' cut bonds. The channel is an unstrained, ordered cell of eight atoms, and not a random alloy. The insulator was melted and quenched between the faces by the learned potential PET-MAD, with every mass set to 25 u, under restraints that keep the channel whole, its back bonds free of anions, the anions apart and the film unpolarised. Then r²SCAN relaxed it for up to about eight steps at one k-point, with the channel's inner planes held, and lined up the two sides by the potentials at their atoms. The insulator's edges are medians over 6 cells of the glass alone, which PET-MAD quenched and r²SCAN relaxed. They are from PBE0 with 1/ε∞ of exact exchange, in one snapshot of PET-MAD's zero-point and 300 K vibrations. The channel's edges are HSE06's at r²SCAN's lattice, with the valence edge raised as spin–orbit coupling raises r²SCAN's. The code is our DFT code, but for the channel's lattice and spin–orbit shift and the glass's ε∞, which are VASP's.", "check_against_measurements": {"summary": "This method failed its check, against internal photoemission from one group on 12 channels and photoemission from seven groups on silicon. Between channels, a change in the insulator's conduction edge over the channel's valence edge was 0.68 eV off (root mean square), where 0.5 was allowed and predicting no change gives 0.70. A change of insulator was 0.69 eV off for electrons, against 0.64, and 0.87 for holes, against 0.92. Without silica, both were about twice as far off as predicting no change. Against internal photoemission, the conduction edges of insulators other than silica lay 0.5 eV too low on silicon, on average, and 0.5 eV too high on germanium. Barriers for holes were 0.7 eV too high on average, and Al₂O₃'s and HfO₂'s on silicon 0.9 to 2.3 eV too high. Nine of the alloy channels weren't compared, SiGe among them. The channel's gap, which the barrier for electrons subtracts, is unchecked, as are the density, the permittivity and the bonds.", "properties": {}}, "caveats": ["The potential feels no long-range field, and it sets where the ions near the interface end up, and so the interface's dipole. Melting eight pairs again in r²SCAN moved their mean barriers by up to 0.7 eV, and the standard errors leave that out.", "A stack has a gap if r²SCAN gives it over 0.3 eV at its one k-point. The others are averaged in, and the mean is unsound if they are the majority.", "By our own rule, a cell is partly crystallised if its cations' strongest Bragg peak is over half a perfect crystal's. Glassy ones have 0.15 to 0.4 of it, and some lie between.", "The hybrid's gaps of these glasses can miss those of real films by about 2 eV either way. Silica's is 9.9 eV against a measured 8.9 (Afanas'ev and Stesmans, 2000)."], "this_stack": {"electron_barrier_ev": 2.837, "hole_barrier_ev": 2.053, "r2scan_gap_at_one_k_point_ev": 1.024}, "mean_of_all_stacks": {"electron_barrier_ev": 2.541, "hole_barrier_ev": 2.35, "percent_with_a_gap": 90.0}, "partly_crystallised": false, "strongest_bragg_peak_of_the_cations": 0.198, "mean_atom_of_the_channel_faces": {"bonds_to_insulator_anions": 2.0, "bonds_to_insulator_cations": 0.0, "bonds_along_the_face": 0.0, "share_with_under_four_bonds": 0.0}, "largest_force_left_ev_angstrom": 0.109, "quench_ps": 13.8, "structure_from_learned_potential": {"lattice_angstrom": [[11.229, 0.0, 0.0], [0.0, 11.229, 0.0], [0.0, 0.0, 31.867]], "sites_fractional": [["Ge", 0.036, 0.0032, 0.4341], ["Ge", 0.295, 0.2997, 0.4385], ["Ge", 0.9904, 0.4788, 0.4472], ["Ge", 0.2803, 0.7426, 0.4476], ["Ge", 0.4617, 0.9782, 0.4435], ["Ge", 0.7961, 0.2527, 0.4407], ["Ge", 0.5271, 0.4899, 0.432], ["Ge", 0.704, 0.7235, 0.4464], ["Ge", 0.3666, 0.1254, 0.3971], ["Ge", 0.3794, 0.612, 0.3957], ["Ge", 0.8861, 0.1118, 0.3931], ["Ge", 0.868, 0.6171, 0.403], ["Si", 0.1335, 0.3901, 0.3963], ["Si", 0.146, 0.8598, 0.3967], ["Si", 0.657, 0.366, 0.3934], ["Si", 0.6213, 0.8788, 0.4003], ["Si", 0.2489, 0.9964, 0.3524], ["Si", 0.2495, 0.5025, 0.351], ["Si", 0.7467, 0.996, 0.3539], ["Si", 0.7562, 0.5037, 0.3517], ["Ge", 0.0086, 0.2538, 0.3537], ["Ge", 0.9994, 0.7453, 0.3568], ["Ge", 0.5073, 0.2495, 0.3544], ["Ge", 0.501, 0.7536, 0.3542], ["Ge", 0.1264, 0.1236, 0.3083], ["Ge", 0.3736, 0.3764, 0.3083], ["Ge", 0.1264, 0.6236, 0.3083], ["Ge", 0.3736, 0.8764, 0.3083], ["Ge", 0.6264, 0.1236, 0.3083], ["Ge", 0.8736, 0.3764, 0.3083], ["Ge", 0.6264, 0.6236, 0.3083], ["Ge", 0.8736, 0.8764, 0.3083], ["Ge", 0.0014, 0.9986, 0.2633], ["Ge", 0.2486, 0.2514, 0.2633], ["Ge", 0.0014, 0.4986, 0.2633], ["Ge", 0.2486, 0.7514, 0.2633], ["Ge", 0.5014, 0.9986, 0.2633], ["Ge", 0.7486, 0.2514, 0.2633], ["Ge", 0.5014, 0.4986, 0.2633], ["Ge", 0.7486, 0.7514, 0.2633], ["Ge", 0.3736, 0.1236, 0.2193], ["Ge", 0.3736, 0.6236, 0.2193], ["Ge", 0.8736, 0.1236, 0.2193], ["Ge", 0.8736, 0.6236, 0.2193], ["Si", 0.1264, 0.3764, 0.2192], ["Si", 0.1264, 0.8764, 0.2192], ["Si", 0.6264, 0.3764, 0.2192], ["Si", 0.6264, 0.8764, 0.2192], ["Si", 0.2486, 0.9986, 0.1762], ["Si", 0.2486, 0.4986, 0.1762], ["Si", 0.7486, 0.9986, 0.1762], ["Si", 0.7486, 0.4986, 0.1762], ["Ge", 0.0014, 0.2514, 0.1762], ["Ge", 0.0014, 0.7514, 0.1762], ["Ge", 0.5014, 0.2514, 0.1762], ["Ge", 0.5014, 0.7514, 0.1762], ["Ge", 0.1264, 0.1236, 0.1321], ["Ge", 0.3736, 0.3764, 0.1321], ["Ge", 0.1264, 0.6236, 0.1321], ["Ge", 0.3736, 0.8764, 0.1321], ["Ge", 0.6264, 0.1236, 0.1321], ["Ge", 0.8736, 0.3764, 0.1321], ["Ge", 0.6264, 0.6236, 0.1321], ["Ge", 0.8736, 0.8764, 0.1321], ["Ge", 0.9994, 0.0039, 0.0853], ["Ge", 0.2513, 0.2481, 0.091], ["Ge", 0.0015, 0.4995, 0.0865], ["Ge", 0.2486, 0.752, 0.0851], ["Ge", 0.5051, 0.9974, 0.0864], ["Ge", 0.7467, 0.2524, 0.0836], ["Ge", 0.4992, 0.5, 0.0871], ["Ge", 0.7535, 0.7475, 0.0879], ["Ge", 0.369, 0.1238, 0.0462], ["Ge", 0.3798, 0.6267, 0.0417], ["Ge", 0.8743, 0.1284, 0.0373], ["Ge", 0.8726, 0.6218, 0.0411], ["Si", 0.1322, 0.3699, 0.0485], ["Si", 0.1274, 0.8817, 0.0416], ["Si", 0.6164, 0.3796, 0.0403], ["Si", 0.6383, 0.8767, 0.0447], ["Si", 0.2426, 0.017, 0.0006], ["Si", 0.2534, 0.487, 0.0068], ["Si", 0.7585, 0.9863, 0.9973], ["Si", 0.7299, 0.5156, 0.9993], ["Ge", 0.0403, 0.2361, 0.9977], ["Ge", 0.9677, 0.7891, 0.0001], ["Ge", 0.4495, 0.2777, 0.9989], ["Ge", 0.5433, 0.7276, 0.0018], ["O", 0.3352, 0.8645, 0.8096], ["Si", 0.7601, 0.1272, 0.604], ["Y", 0.2641, 0.7202, 0.765], ["Y", 0.8234, 0.9909, 0.5161], ["O", 0.6127, 0.4699, 0.7894], ["O", 0.3932, 0.7013, 0.5974], ["O", 0.1883, 0.5598, 0.7999], ["Y", 0.9764, 0.1764, 0.7436], ["Y", 0.4548, 0.7403, 0.537], ["O", 0.4844, 0.8012, 0.9541], ["O", 0.4988, 0.8441, 0.7362], ["O", 0.0913, 0.8149, 0.7485], ["O", 0.626, 0.3823, 0.5331], ["O", 0.4623, 0.8934, 0.655], ["Y", 0.6778, 0.251, 0.9323], ["Y", 0.2813, 0.8206, 0.6283], ["Si", 0.3861, 0.2772, 0.6002], ["O", 0.3944, 0.7988, 0.881], ["O", 0.8282, 0.5409, 0.874], ["Si", 0.4113, 0.9194, 0.7033], ["Y", 0.0905, 0.3518, 0.6225], ["O", 0.2026, 0.0775, 0.5402], ["Y", 0.4056, 0.3977, 0.9024], ["O", 0.1194, 0.3137, 0.75], ["O", 0.9575, 0.4179, 0.671], ["O", 0.0641, 0.2921, 0.9469], ["O", 0.9873, 0.9258, 0.4805], ["O", 0.9303, 0.9666, 0.7368], ["Y", 0.0133, 0.7234, 0.6315], ["Y", 0.2627, 0.3722, 0.8029], ["O", 0.5824, 0.6428, 0.8458], ["Y", 0.9462, 0.4236, 0.914], ["O", 0.1941, 0.6427, 0.6423], ["Si", 0.2693, 0.5523, 0.6738], ["N", 0.9189, 0.559, 0.7785], ["Y", 0.0329, 0.5894, 0.8372], ["Si", 0.3947, 0.7208, 0.9238], ["O", 0.596, 0.4002, 0.9016], ["O", 0.6351, 0.3051, 0.7156], ["O", 0.4026, 0.8405, 0.4639], ["O", 0.6144, 0.1278, 0.8841], ["O", 0.8404, 0.5277, 0.5391], ["O", 0.8623, 0.1812, 0.6926], ["O", 0.2144, 0.5887, 0.7189], ["Si", 0.6462, 0.8552, 0.7298], ["O", 0.8569, 0.2505, 0.7909], ["O", 0.7879, 0.4373, 0.9615], ["Y", 0.7618, 0.705, 0.5587], ["O", 0.7172, 0.798, 0.4954], ["O", 0.2693, 0.3525, 0.583], ["O", 0.2892, 0.8444, 0.7015], ["Y", 0.5378, 0.0001, 0.6014], ["Y", 0.6604, 0.5768, 0.9059], ["Y", 0.5133, 0.4466, 0.7271], ["Si", 0.0672, 0.931, 0.7186], ["N", 0.3931, 0.3044, 0.7518], ["N", 0.6514, 0.6286, 0.978], ["Y", 0.0425, 0.4919, 0.7283], ["O", 0.1279, 0.852, 0.5883], ["O", 0.4488, 0.6343, 0.7796], ["Si", 0.9857, 0.5208, 0.5381], ["O", 0.1376, 0.0567, 0.7248], ["Y", 0.5506, 0.6847, 0.6376], ["N", 0.0499, 0.5677, 0.4913], ["Si", 0.1365, 0.653, 0.9418], ["N", 0.0333, 0.3836, 0.5519], ["O", 0.6636, 0.9977, 0.7237], ["O", 0.1167, 0.1722, 0.6367], ["O", 0.4163, 0.4654, 0.8373], ["O", 0.6127, 0.9048, 0.8729], ["O", 0.3322, 0.0172, 0.8759], ["Y", 0.8219, 0.3209, 0.5354], ["O", 0.6096, 0.5808, 0.5809], ["O", 0.1389, 0.1102, 0.9846], ["O", 0.3398, 0.3958, 0.9785], ["O", 0.0994, 0.5693, 0.9039], ["O", 0.4265, 0.059, 0.494], ["O", 0.1618, 0.8399, 0.8688], ["Si", 0.5397, 0.467, 0.5617], ["O", 0.4933, 0.3806, 0.5995], ["N", 0.7044, 0.7877, 0.6872], ["O", 0.8668, 0.0339, 0.6143], ["O", 0.9436, 0.129, 0.5419], ["Si", 0.5139, 0.5497, 0.8145], ["O", 0.0408, 0.8996, 0.6681], ["O", 0.8161, 0.02, 0.8538], ["O", 0.3182, 0.9986, 0.9586], ["Y", 0.238, 0.4826, 0.5312], ["O", 0.4434, 0.589, 0.9195], ["Y", 0.0542, 0.0387, 0.5965], ["O", 0.0437, 0.6238, 0.5695], ["Y", 0.5451, 0.2248, 0.5055], ["O", 0.6662, 0.0974, 0.6415], ["Y", 0.7767, 0.3433, 0.6702], ["Y", 0.5342, 0.8195, 0.8157], ["Si", 0.6704, 0.0278, 0.852], ["Si", 0.7868, 0.6631, 0.6757], ["O", 0.9018, 0.839, 0.5539], ["Y", 0.0861, 0.2164, 0.5074], ["Y", 0.07, 0.7821, 0.525], ["O", 0.9197, 0.6682, 0.6967], ["O", 0.8389, 0.2643, 0.9013], ["Y", 0.805, 0.4364, 0.8112], ["N", 0.7266, 0.175, 0.4845], ["O", 0.8619, 0.8965, 0.9769], ["O", 0.6977, 0.8028, 0.7737], ["O", 0.7943, 0.2678, 0.6038], ["O", 0.2444, 0.3254, 0.4907], ["O", 0.4147, 0.5706, 0.6753], ["O", 0.431, 0.5251, 0.5339], ["Y", 0.4946, 0.0005, 0.9217], ["O", 0.669, 0.0505, 0.9648], ["O", 0.3784, 0.2194, 0.6459], ["Y", 0.2692, 0.2162, 0.703], ["O", 0.1244, 0.1255, 0.449], ["O", 0.0281, 0.7517, 0.9484], ["O", 0.2701, 0.2889, 0.8705], ["O", 0.2613, 0.7237, 0.9429], ["O", 0.4662, 0.2203, 0.9466], ["O", 0.6896, 0.084, 0.5616], ["O", 0.8197, 0.6813, 0.6252], ["O", 0.2252, 0.4153, 0.6688], ["Y", 0.2063, 0.1449, 0.9094], ["Y", 0.5527, 0.1556, 0.7497], ["N", 0.9135, 0.3431, 0.4679], ["O", 0.0595, 0.0695, 0.8775], ["Y", 0.8962, 0.7589, 0.7675], ["O", 0.4476, 0.3615, 0.4563], ["O", 0.6025, 0.0378, 0.8069], ["O", 0.9486, 0.7712, 0.832], ["O", 0.3771, 0.9287, 0.5625], ["O", 0.6035, 0.8197, 0.5802], ["Y", 0.9777, 0.8926, 0.8804], ["Si", 0.3454, 0.0584, 0.5404], ["Y", 0.8148, 0.9973, 0.6802], ["N", 0.4286, 0.1652, 0.5649], ["Y", 0.9284, 0.1912, 0.8507], ["O", 0.4075, 0.0572, 0.7162], ["O", 0.1481, 0.5621, 0.9823], ["O", 0.5939, 0.6098, 0.4637], ["Si", 0.2916, 0.8876, 0.8577], ["O", 0.9972, 0.3841, 0.849], ["O", 0.2606, 0.704, 0.5031], ["O", 0.6982, 0.5468, 0.6787]]}, "structure_after_r2scan": {"lattice_angstrom": [[11.229, 0.0, 0.0], [0.0, 11.229, 0.0], [0.0, 0.0, 31.867]], "sites_fractional": [["Ge", 0.032, 0.0058, 0.4329], ["Ge", 0.2875, 0.3008, 0.4368], ["Ge", 0.9835, 0.4772, 0.4459], ["Ge", 0.278, 0.7476, 0.4452], ["Ge", 0.4581, 0.9793, 0.4412], ["Ge", 0.7891, 0.2517, 0.4392], ["Ge", 0.5223, 0.4924, 0.4302], ["Ge", 0.7003, 0.7236, 0.4443], ["Ge", 0.3645, 0.1274, 0.3962], ["Ge", 0.3743, 0.6127, 0.3949], ["Ge", 0.8815, 0.112, 0.3922], ["Ge", 0.8642, 0.6166, 0.4025], ["Si", 0.1282, 0.3906, 0.3955], ["Si", 0.1425, 0.8634, 0.3961], ["Si", 0.6534, 0.3678, 0.3929], ["Si", 0.6201, 0.8788, 0.3991], ["Si", 0.2485, 0.9973, 0.3516], ["Si", 0.2468, 0.5007, 0.3503], ["Si", 0.7457, 0.9953, 0.3526], ["Si", 0.7544, 0.5033, 0.351], ["Ge", 0.0068, 0.2526, 0.3531], ["Ge", 0.9981, 0.7451, 0.3562], ["Ge", 0.5066, 0.2505, 0.3538], ["Ge", 0.4985, 0.7534, 0.3536], ["Ge", 0.1264, 0.1236, 0.3083], ["Ge", 0.3736, 0.3764, 0.3083], ["Ge", 0.1264, 0.6236, 0.3083], ["Ge", 0.3736, 0.8764, 0.3083], ["Ge", 0.6264, 0.1236, 0.3083], ["Ge", 0.8736, 0.3764, 0.3083], ["Ge", 0.6264, 0.6236, 0.3083], ["Ge", 0.8736, 0.8764, 0.3083], ["Ge", 0.0014, 0.9986, 0.2633], ["Ge", 0.2486, 0.2514, 0.2633], ["Ge", 0.0014, 0.4986, 0.2633], ["Ge", 0.2486, 0.7514, 0.2633], ["Ge", 0.5014, 0.9986, 0.2633], ["Ge", 0.7486, 0.2514, 0.2633], ["Ge", 0.5014, 0.4986, 0.2633], ["Ge", 0.7486, 0.7514, 0.2633], ["Ge", 0.3736, 0.1236, 0.2193], ["Ge", 0.3736, 0.6236, 0.2193], ["Ge", 0.8736, 0.1236, 0.2193], ["Ge", 0.8736, 0.6236, 0.2193], ["Si", 0.1264, 0.3764, 0.2192], ["Si", 0.1264, 0.8764, 0.2192], ["Si", 0.6264, 0.3764, 0.2192], ["Si", 0.6264, 0.8764, 0.2192], ["Si", 0.2486, 0.9986, 0.1762], ["Si", 0.2486, 0.4986, 0.1762], ["Si", 0.7486, 0.9986, 0.1762], ["Si", 0.7486, 0.4986, 0.1762], ["Ge", 0.0014, 0.2514, 0.1762], ["Ge", 0.0014, 0.7514, 0.1762], ["Ge", 0.5014, 0.2514, 0.1762], ["Ge", 0.5014, 0.7514, 0.1762], ["Ge", 0.1264, 0.1236, 0.1321], ["Ge", 0.3736, 0.3764, 0.1321], ["Ge", 0.1264, 0.6236, 0.1321], ["Ge", 0.3736, 0.8764, 0.1321], ["Ge", 0.6264, 0.1236, 0.1321], ["Ge", 0.8736, 0.3764, 0.1321], ["Ge", 0.6264, 0.6236, 0.1321], ["Ge", 0.8736, 0.8764, 0.1321], ["Ge", 0.9987, 0.0049, 0.0853], ["Ge", 0.2499, 0.2486, 0.091], ["Ge", 0.9994, 0.5011, 0.087], ["Ge", 0.2476, 0.7518, 0.0854], ["Ge", 0.5034, 0.9987, 0.0869], ["Ge", 0.7456, 0.2525, 0.0839], ["Ge", 0.4975, 0.5004, 0.0871], ["Ge", 0.7515, 0.7484, 0.0879], ["Ge", 0.3666, 0.1226, 0.0459], ["Ge", 0.3759, 0.6259, 0.0412], ["Ge", 0.8716, 0.1279, 0.037], ["Ge", 0.869, 0.6203, 0.0408], ["Si", 0.1281, 0.3699, 0.0489], ["Si", 0.1253, 0.8811, 0.0413], ["Si", 0.6151, 0.3794, 0.0402], ["Si", 0.6326, 0.8755, 0.0447], ["Si", 0.2384, 0.0177, 0.0002], ["Si", 0.2499, 0.4847, 0.007], ["Si", 0.754, 0.9846, 0.998], ["Si", 0.7254, 0.5158, 0.9984], ["Ge", 0.0376, 0.2363, 0.998], ["Ge", 0.964, 0.7877, 0.0008], ["Ge", 0.447, 0.2757, 0.9987], ["Ge", 0.5396, 0.7258, 0.0018], ["O", 0.3345, 0.8582, 0.8092], ["Si", 0.752, 0.1247, 0.6016], ["Y", 0.2587, 0.7147, 0.7645], ["Y", 0.8125, 0.9913, 0.513], ["O", 0.6083, 0.4637, 0.7895], ["O", 0.378, 0.7069, 0.5972], ["O", 0.1845, 0.5574, 0.8003], ["Y", 0.9718, 0.1709, 0.7412], ["Y", 0.4407, 0.7451, 0.5375], ["O", 0.4758, 0.7992, 0.955], ["O", 0.4926, 0.8423, 0.7353], ["O", 0.0866, 0.8108, 0.7481], ["O", 0.6142, 0.3862, 0.5306], ["O", 0.4491, 0.8957, 0.6541], ["Y", 0.6717, 0.2472, 0.9313], ["Y", 0.2628, 0.8221, 0.6306], ["Si", 0.3761, 0.278, 0.5973], ["O", 0.3896, 0.8018, 0.8825], ["O", 0.8193, 0.536, 0.872], ["Si", 0.4039, 0.9191, 0.7033], ["Y", 0.0797, 0.3484, 0.6205], ["O", 0.1946, 0.0787, 0.5363], ["Y", 0.3983, 0.3967, 0.9016], ["O", 0.1138, 0.3094, 0.7475], ["O", 0.9478, 0.414, 0.6693], ["O", 0.0559, 0.2922, 0.9471], ["O", 0.981, 0.9283, 0.4788], ["O", 0.9274, 0.9591, 0.7307], ["Y", 0.0027, 0.7209, 0.6284], ["Y", 0.2561, 0.3696, 0.8016], ["O", 0.573, 0.6395, 0.8449], ["Y", 0.9392, 0.422, 0.913], ["O", 0.1823, 0.6398, 0.6424], ["Si", 0.2606, 0.5487, 0.6726], ["N", 0.9139, 0.5544, 0.7762], ["Y", 0.0251, 0.5852, 0.8353], ["Si", 0.386, 0.72, 0.9244], ["O", 0.5889, 0.3973, 0.9015], ["O", 0.6285, 0.3056, 0.7146], ["O", 0.4032, 0.8402, 0.4611], ["O", 0.6088, 0.1226, 0.8836], ["O", 0.8302, 0.5307, 0.5369], ["O", 0.8527, 0.1803, 0.6915], ["O", 0.21, 0.5813, 0.7188], ["Si", 0.639, 0.8534, 0.7279], ["O", 0.8547, 0.2445, 0.7894], ["O", 0.7834, 0.4391, 0.9603], ["Y", 0.75, 0.7083, 0.5567], ["O", 0.7161, 0.7999, 0.4925], ["O", 0.2579, 0.352, 0.5806], ["O", 0.2823, 0.8432, 0.7033], ["Y", 0.5247, 0.0038, 0.6001], ["Y", 0.6541, 0.5734, 0.9047], ["Y", 0.5078, 0.4493, 0.7259], ["Si", 0.0685, 0.9241, 0.7161], ["N", 0.3879, 0.3053, 0.7501], ["N", 0.645, 0.6271, 0.9772], ["Y", 0.036, 0.487, 0.7257], ["O", 0.121, 0.8485, 0.5848], ["O", 0.4449, 0.625, 0.7768], ["Si", 0.9751, 0.5211, 0.5363], ["O", 0.1336, 0.0528, 0.7232], ["Y", 0.5374, 0.6877, 0.636], ["N", 0.0416, 0.5668, 0.4897], ["Si", 0.1289, 0.6496, 0.9415], ["N", 0.0203, 0.3834, 0.5502], ["O", 0.6548, 0.9967, 0.7224], ["O", 0.104, 0.1679, 0.6318], ["O", 0.4104, 0.461, 0.8365], ["O", 0.6093, 0.9002, 0.8722], ["O", 0.3283, 0.0173, 0.8742], ["Y", 0.8119, 0.3231, 0.5337], ["O", 0.5948, 0.5861, 0.578], ["O", 0.1349, 0.1109, 0.9843], ["O", 0.3367, 0.3926, 0.9794], ["O", 0.0901, 0.5694, 0.9028], ["O", 0.4173, 0.0616, 0.4904], ["O", 0.1575, 0.8415, 0.867], ["Si", 0.5271, 0.4704, 0.5591], ["O", 0.4812, 0.3838, 0.597], ["N", 0.6938, 0.7879, 0.6845], ["O", 0.8594, 0.0331, 0.6131], ["O", 0.9331, 0.1291, 0.539], ["Si", 0.5082, 0.5445, 0.8134], ["O", 0.0583, 0.8873, 0.6653], ["O", 0.8119, 0.0177, 0.8536], ["O", 0.3122, 0.9978, 0.9578], ["Y", 0.2263, 0.4849, 0.5301], ["O", 0.433, 0.5877, 0.9193], ["Y", 0.044, 0.0345, 0.5914], ["O", 0.0368, 0.6222, 0.5674], ["Y", 0.535, 0.2291, 0.5019], ["O", 0.6571, 0.0995, 0.6394], ["Y", 0.7667, 0.3401, 0.668], ["Y", 0.5328, 0.8165, 0.8143], ["Si", 0.6662, 0.0237, 0.8515], ["Si", 0.7761, 0.6631, 0.6731], ["O", 0.8932, 0.8407, 0.5524], ["Y", 0.0762, 0.2198, 0.5058], ["Y", 0.0605, 0.7813, 0.5222], ["O", 0.9095, 0.6676, 0.694], ["O", 0.8325, 0.2626, 0.9003], ["Y", 0.8009, 0.4309, 0.8095], ["N", 0.7163, 0.1757, 0.4827], ["O", 0.8567, 0.893, 0.9784], ["O", 0.6931, 0.7996, 0.7713], ["O", 0.7863, 0.2654, 0.6011], ["O", 0.2349, 0.3304, 0.4884], ["O", 0.4056, 0.5694, 0.6731], ["O", 0.4181, 0.5283, 0.5314], ["Y", 0.4895, 0.9948, 0.921], ["O", 0.6663, 0.0472, 0.9644], ["O", 0.3701, 0.2152, 0.6424], ["Y", 0.2653, 0.2156, 0.7016], ["O", 0.117, 0.131, 0.4469], ["O", 0.0194, 0.7455, 0.9492], ["O", 0.2628, 0.2873, 0.8704], ["O", 0.2513, 0.7246, 0.9422], ["O", 0.463, 0.2182, 0.9467], ["O", 0.6814, 0.0785, 0.5598], ["O", 0.8091, 0.6809, 0.6227], ["O", 0.216, 0.4119, 0.6667], ["Y", 0.2022, 0.1419, 0.9084], ["Y", 0.547, 0.1573, 0.7493], ["N", 0.9067, 0.3415, 0.466], ["O", 0.0547, 0.0686, 0.8767], ["Y", 0.8919, 0.7542, 0.7648], ["O", 0.4407, 0.3615, 0.4533], ["O", 0.5997, 0.0336, 0.8063], ["O", 0.9425, 0.7679, 0.83], ["O", 0.37, 0.9329, 0.559], ["O", 0.5911, 0.8225, 0.5787], ["Y", 0.9731, 0.891, 0.8775], ["Si", 0.3375, 0.0614, 0.537], ["Y", 0.8022, 0.9982, 0.6784], ["N", 0.4196, 0.1693, 0.5611], ["Y", 0.9245, 0.1897, 0.85], ["O", 0.401, 0.0571, 0.716], ["O", 0.1458, 0.5561, 0.9809], ["O", 0.5901, 0.6118, 0.4617], ["Si", 0.2887, 0.8864, 0.8567], ["O", 0.9908, 0.3815, 0.848], ["O", 0.2503, 0.7103, 0.4995], ["O", 0.6879, 0.5465, 0.6763]]}, "definitions": "The barrier for holes is the channel's valence edge less the insulator's, and that for electrons is the insulator's conduction edge less the channel's. By our own rule, the glass's valence edge passes over one filled level for every 20 anions, which in oxides usually puts it 0.2 to 0.7 eV under the highest, and with nitrogen can put it further. Its conduction edge passes over up to as many empty levels that are spread over fewer than ten atoms.", "run_times": ["r²SCAN and HSE06 on the channel's crystal in our DFT code (8 atoms): 227 s on 16 vCPUs (AMD EPYC).", "melt, quench and vibrations of the glass with PET-MAD, 6 runs (103 atoms): 1,673 to 2,345 s each on 4 vCPUs (AMD EPYC).", "r²SCAN relaxation of the glass in our DFT code, 6 runs (103 atoms): 147 to 451 s each on 16 vCPUs (AMD EPYC, Intel Xeon).", "levels of the glass in our DFT code, once with HSE06 and twice with dielectric-dependent PBE0, 6 runs (103 atoms): 207 to 325 s each on 16 vCPUs (AMD EPYC, Intel Xeon).", "melt and quench of the insulator on the channel with PET-MAD, 10 runs (232 atoms): 556 to 2,090 s each on 16 vCPUs (AMD EPYC, Intel Xeon).", "r²SCAN relaxation of the stack in our DFT code, 10 runs (232 atoms): 200 to 731 s each on 16 vCPUs (AMD EPYC, Intel Xeon)."]}